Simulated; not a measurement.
{"step": "Ru(tmm)(CO)3* → Ru(tmm)(CO)2* + CO*", "covered_by": "C2H5*, 8 in the cell, or 5.0 a nm²", "abbreviations": {"tmm": "trimethylenemethane, C4H6"}, "face": "RuAl(100)", "about": "Part of a network of reactions for the thermal atomic layer deposition of RuAl on itself. The slab was cut from the crystal at rev-vdW-DF2's lattice (a = 2.993 Å), and is 8.8 Å thick, with its lowest 57% of atoms held and Al outermost. In rev-vdW-DF2 it had the lowest surface energy of 8 endings of 5 low-index faces that aren't polar, each in its smallest cell, at chemical potentials midway between those of the film's equilibria with its two neighbouring solids. In rev-vdW-DF2's tests of this slab with Cl, CO and an adatom, a finer k-mesh than the energies' moved an energy of adsorption by up to 0.02 eV (0.9%), a wider cell (where the site was the same) by 0.02 eV (0.9%), and more held layers by 0.02 eV (1.2%), where the percentages are of those energies' mean size.", "method": "Plane-wave PAW DFT in our DFT code. rev-vdW-DF2 made the structures and vibrations, from starts that learned potentials proposed, and r²SCAN+rVV10, optB88-vdW and RPBE are single points on those structures. optB88-vdW is close kin to rev-vdW-DF2, so their agreement shows little. RPBE has no dispersion, so it binds large fragments too weakly, to the slab and to each other. A star marks what is adsorbed. Energies are electronic, with no zero-point energy unless they say so. PET-MAD ran with D3 dispersion. The slab is Al72Ru54, with its lowest 72 atoms held, in a cell of 1.61 nm² by 27.5 Å, with a dipole correction. Its k-mesh is 2×2 shifted for structures and 3×3 for energies, which are extrapolated from a Gaussian smearing of 0.2 eV. Each energy had a search for lower electronic states. rev-vdW-DF2's also tested for a magnet, and the other methods have spin only where it found one. In a bond or a structure the slab's atoms are marked (s) and the layer's (l), and z is from the slab's highest atom under the layer alone. Atoms count as bonded within 1.22 times the sum of their covalent radii plus 0.1 Å, and hollows of different stacking aren't told apart. Wavenumbers are with the slab held still, so by the reduced mass the stretch of a bond to one of its atoms is too low, by up to about half where that atom is much the lighter. The layer is held still too, so the stretch of a heavy atom's bond to one of its light atoms can be several times too low. The layer's copies are spectators, and whatever the equation names is added to them. Every structure has that same count, which stay whole on the slab but are arranged anew, and its energy is taken against the layer alone, as its own search arranged it, which needn't be the lowest way. What is added can squeeze the spectators into the rest of a small cell, which can cost more than on a wide face at this coverage. Only a metal atom that is added, bare or in a complex, may bond to spectators, and not if one of its ligands is their like. Any other bond to one counts as another species, and so as another step. Whether such a layer would form, or last at a process's temperature, isn't tested here. Each reactant and product is at its lowest found, in a cell of its own with the whole layer. But Ru(tmm)(CO)3* was sought by landing the free molecule, so a lower form may lie behind a barrier. A path may pass through such a form, and the values still count from the given one.", "the_layer_alone_in_rev-vdW-DF2": {"copies_by_their_bonds": {"C to 1 Al": 8}}, "search": "The learned potential PET-MAD began 18 scans and 40 guesses with the bonds half made, tried tops in 160 further arrangements of the spectators, and refined the lowest. DFT tried 3 of its lowest paths, and a lower one may exist. Moves between sites, of the spectators too, are taken to be faster than the step.", "known_errors": ["Against 15 barriers of small molecules on Ru, Rh, Ir and NiAl, derived from measurements (three are those of functionals that match molecular beams, one of them RPBE), the mean absolute error was 0.41 eV (46% of the mean size) in rev-vdW-DF2, 0.50 (55%) in r²SCAN+rVV10, 0.35 (39%) in optB88-vdW and 0.16 (18%) in RPBE. On average rev-vdW-DF2 put the 7 from the gas 0.56 eV (77%) too low, the 5 splittings on the surface 0.29 eV (31%) too low and the 3 recombinations 0.28 eV (22%) too high. In rev-vdW-DF2, 29 differences between them of over 0.2 eV (0.87 on average) were 58% off, and 86% had the right sign. So rev-vdW-DF2 missed our pass mark (0.2 eV and 25%, with differences under 50% off and 85% right in sign). RPBE met it. Trends between faces are barely tested. No measured case had a halogen, a precursor or a large ligand, or was on Mo or a silicide.", "In all 26 whole reactions that were checked against tabulated enthalpies (of metal halides, carbonyls and RuO₄), all four methods put the way from the gaseous precursor to the film too far uphill, by a mean 1.6 to 1.9 eV a molecule (47% to 57% of the mean size). Their spread doesn't show this error, and how it's shared among the steps is unknown.", "That check is of clean faces. Among spectators only two values were checked, water's binding among O on Ru and CO's barrier to burning among O on Rh (with 0.44 of a layer, against the measured 0.5), and the mean absolute error was 0.18 eV (20% of the mean size) in rev-vdW-DF2, 0.33 (37%) in r²SCAN+rVV10, 0.18 (21%) in optB88-vdW and 0.27 (30%) in RPBE. These are too few for a pass.", "A lower arrangement may exist. A fragment that is no step's reactant has seldom had such a start.", "Of 161 random states and tops on covered faces, a search twice as long from another seed found one lower by over 0.1 eV for 29 (18%), by 1.12 eV at most, and only a higher one for 25. It found one for 1 of the 2 that had none.", "In 14 random cases with no spin in the narrower cells, VASP's r²SCAN+rVV10 gave the saddles' heights over their two ends within 0.008 eV of this program's on average (1.0% of their mean size), and 0.04 eV at worst."], "outcome": "The top is a saddle that was converged on DFT's forces, with a negative curvature along its mode. DFT relaxations from its two sides gave the structures before and after it. Those could stop at 0.05 eV/Å, so either may be a shelf and no true minimum. It's the highest point of a path of several stages, not all of which DFT followed. The reactants are still whole on both sides of this saddle, so it only changes how they're bound. A further search went on from there towards the products, and its top lies 0.27 eV lower in rev-vdW-DF2.", "top_above_the_reactants_eV": {"covered": {"rev-vdW-DF2": 2.07, "r²SCAN+rVV10": 2.04, "optB88-vdW": 2.08, "RPBE": 4.51, "range": "2.47 eV, 92% of their mean size (0.04 eV without RPBE)"}, "clean": {"rev-vdW-DF2": 0.36, "r²SCAN+rVV10": 0.45, "optB88-vdW": 0.46, "RPBE": 0.76}}, "top_above_the_free_molecule_eV": {"covered": {"rev-vdW-DF2": 1.72, "r²SCAN+rVV10": 1.63, "optB88-vdW": 1.56, "RPBE": 4.71, "range": "3.15 eV, 131% of their mean size (0.16 eV without RPBE)", "signs": "agree"}, "clean": {"rev-vdW-DF2": -1.17, "r²SCAN+rVV10": -1.08, "optB88-vdW": -1.25, "RPBE": 0.5}}, "rise_of_the_top_from_the_clean_face_eV": {"rev-vdW-DF2": 2.89, "r²SCAN+rVV10": 2.71, "optB88-vdW": 2.8, "RPBE": 4.21, "range": "1.50 eV, 48% of their mean size (0.18 eV without RPBE)", "signs": "agree"}, "rates": {"about": "By transition-state theory, at kT/h over the highest in free energy of the top and the two sides, with no tunnelling, diffusion or count of equivalent paths. Where two fragments meet, a constant is per site, and is to be multiplied by both coverages. The adsorbate's atoms vibrate harmonically on a rigid slab, with imaginary modes and those under 50 cm⁻¹ raised to that, which understates the entropy of what is loosely bound. They leave out the layer's own vibrations and the entropy of its arrangements. The products apart have no energy here, so no rise to them is counted.", "°C": [200, 300, 400], "forward": {"rev-vdW-DF2_zero_point_change_to_the_top_eV": -0.05, "rev-vdW-DF2_prefactor_over_the_top_at_300_°C_per_s": "1.0e+10", "log10_rate_constant_per_s": {"rev-vdW-DF2": [-11.6, -7.8, -5.2], "r²SCAN+rVV10": [-11.3, -7.6, -5.0], "optB88-vdW": [-11.7, -7.9, -5.3], "RPBE": [-37.5, -29.3, -23.5], "range": [26.2, 21.7, 18.5], "range_without_RPBE": [0.4, 0.3, 0.3]}}, "from_the_gas": {"about": "Of an ideal gas that is trapped at every collision, and then either leaves or takes this step, on 15 sites a nm². It assumes a free way to where the path begins, which may be a ready hole in the layer, so the real chance may be orders of magnitude lower.", "collisions_per_site_and_s_at_10_Pa": [5200.0, 4700.0, 4400.0], "log10_chance_per_collision_if_the_way_in_is_free": {"rev-vdW-DF2": [-25.4, -22.2, -19.8], "r²SCAN+rVV10": [-24.5, -21.3, -19.1], "optB88-vdW": [-23.7, -20.7, -18.6], "RPBE": [-57.3, -48.4, -42.2], "range": [33.6, 27.7, 23.6], "range_without_RPBE": [1.7, 1.5, 1.2]}}}, "in_rev-vdW-DF2": {"apart": {"Ru(tmm)(CO)3*": "it lies clear of the slab"}, "along_the_path": {"before": {"eV_against_the_top_on_the_structures_mesh": -0.21, "parting_Ru1–C12_Å": 1.88, "bonded": "C to 1 Al (×2); O to 1 Al"}, "top": {"eV_against_the_top_on_the_structures_mesh": 0.0, "parting_Ru1–C12_Å": 1.98, "bonded": "Ru to 2 Al; C to 1 Al (×2); C to 2 Al; O to 1 Al"}, "after": {"eV_against_the_top_on_the_structures_mesh": -0.42, "parting_Ru1–C12_Å": 2.13, "bonded": "Ru to 2 Al; C to 1 Al (×2); C to 3 Al and 1 Ru; O to 1 Al"}}, "at_the_top": {"bonds_to_the_slab_Å": {"Ru1–Al(s)": [2.83, 2.99], "C6–Al(s)": [2.03], "C12–Al(s)": [2.07, 2.4], "O13–Al(s)": [1.85], "C14–Al(s)": [2.33]}, "own_bonds_Å": {"Ru1–C2": 2.19, "Ru1–C5": 2.27, "C2–C5": 1.45, "C5–C6": 1.48, "Ru1–C9": 2.36, "C5–C9": 1.41, "Ru1–C12": 1.98, "C12–O13": 1.29, "Ru1–C14": 1.91, "C14–O15": 1.18, "Ru1–C16": 1.87, "C16–O17": 1.16}, "bader_charge_e": -2.31, "bader_charges_e": {"Ru1": 0.62, "C2": -0.15, "C5": -0.05, "C6": -0.61, "C9": -0.14, "C12": -0.1, "O13": -1.29, "C14": 0.51, "O15": -1.13, "C16": 0.97, "O17": -1.11}, "work_function_eV": {"the_layer_alone": 4.15, "with_it": 4.54}, "wavenumbers_cm-1": "75i 43 73 85 98 104 117 160 174 187 211 271 282 351 365 376 398 421 427 458 470 480 488 505 517 592 603 638 755 789 850 894 948 960 990 1042 1094 1252 1312 1350 1408 1440 1478 1807 1986 3012 3038 3053 3084 3133 3141", "to_the_nearest_spectators_Å": ["H3–H(l) 1.84", "H7–H(l) 1.96", "O13–H(l) 2.06"], "structure_Å": "Ru1 0.00 0.00 2.25; C2 -0.72 -1.76 3.33; H3 -1.54 -2.31 2.87; H4 -0.91 -1.51 4.38; C5 0.64 -2.06 2.94; C6 0.99 -3.10 1.95; H7 0.36 -3.98 2.12; H8 2.02 -3.40 2.11; C9 1.60 -1.20 3.51; H10 1.42 -0.74 4.48; H11 2.64 -1.26 3.20; C12 -1.57 0.45 1.12; O13 -2.77 0.78 1.44; C14 1.52 1.14 2.08; O15 2.50 1.67 2.48; C16 -0.66 0.94 3.72; O17 -1.09 1.48 4.65; Al(s) 0.89 1.16 -0.17; Al(s) -1.20 -1.03 -0.28; Al(s) 0.89 -3.03 -0.08; Al(s) -3.41 1.15 -0.26; H(l) -2.02 -3.71 1.77; H(l) 1.48 -5.39 2.89; H(l) -2.24 2.59 2.27"}}, "notes": ["Ru(tmm)(CO)3* is bound differently on the clean face (Ru to 1 Al; C to 1 Al; O to 1 Al (×2)), so the two faces' values are of unlike states.", "In RPBE the reactant lies above the free molecule at this structure, so barriers and rates from that state mean little there."], "run_times": ["a search for a fragment's layers with the learned potential PET-MAD (252 atoms): 12,454 s on 16 vCPUs (Intel Xeon).", "anneals by molecular dynamics, and relaxations with a learned potential, and not DFT (182 atoms): 106 s on one shared H100.", "relaxations with a learned potential, and not DFT (182 atoms): 1 s on one shared H100.", "rev-vdW-DF2 relaxation of a slab in our DFT code, 4 runs (182 atoms): 193 to 626 s each on 16 vCPUs (AMD EPYC, Intel Xeon).", "rev-vdW-DF2 single point on a slab in our DFT code, with a search for lower electronic states, 3 runs (182 to 199 atoms): 159 to 481 s each on 16 vCPUs (AMD EPYC, Intel Xeon).", "a search for a fragment's poses with the learned potential PET-MAD (143 atoms): 1,227 s on 16 vCPUs (AMD EPYC).", "a search for a step's saddles with the learned potential PET-MAD, 3 runs (143 to 199 atoms): 4,838 to 10,048 s each on 16 vCPUs (AMD EPYC, Intel Xeon).", "a search for a fragment's poses among spectators with the learned potential PET-MAD (199 atoms): 1,973 s on 16 vCPUs (Intel Xeon).", "rev-vdW-DF2 search for a saddle and its ends in our DFT code, with the learned potential PET-MAD choosing the steps, 2 runs (199 atoms): 1,667 to 6,381 s each on 16 vCPUs (Intel Xeon).", "r²SCAN+rVV10 single point on a slab in our DFT code, with a search for lower electronic states, 2 runs (182 to 199 atoms): 281 to 1,201 s each on 16 vCPUs (AMD EPYC, Intel Xeon).", "optB88-vdW single point on a slab in our DFT code, with a search for lower electronic states, 2 runs (182 to 199 atoms): 104 to 131 s each on 16 vCPUs (AMD EPYC).", "RPBE single point on a slab in our DFT code, with a search for lower electronic states, 2 runs (182 to 199 atoms): 66 to 83 s each on 16 vCPUs (AMD EPYC).", "rev-vdW-DF2 force constants of an adsorbate by finite differences in our DFT code, 3 runs (199 atoms): 1,050 to 3,414 s each on 16 vCPUs (AMD EPYC, Intel Xeon)."]}